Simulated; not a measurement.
{"formula": "ZrNiSn", "space_group": "F-43m", "property": "the paramagnet's gap, local moments and mass enhancement, from its d electrons' repulsion", "method": {"name": "DFT+DMFT, starting from the crystal as relaxed in r²SCAN", "program": "w2dynamics 1.1.5; Quantum ESPRESSO 7.5; TRIQS 4.0.2", "settings": {"double_counting": "fixed", "bands": "pbesol", "kelvin": 600, "anion_u": true}, "run_in": "PBEsol+DMFT at 600 K with a fixed double counting", "by_quantity": ["band gap: PBEsol+DMFT at 600 K with a fixed double counting, paramagnetic"], "in_general": "Dynamical mean-field theory solves open d shells' density–density repulsion by quantum Monte Carlo, without magnetic order, spin–orbit coupling or correlations between atoms. It starts from DFT, with a fixed U lowering anions' p levels. U is from linear response (±0.5 eV), and J 70% of the atom's. Gaps are mostly within 1 eV of measurement (Fe₂O₃'s is nearly doubled), γ within about threefold. Some Mott insulators stay metallic. This calculation starts from PBEsol's bands. In our tests its gaps on r²SCAN's and PBEsol's bands differed by up to about 0.8 eV, either way. On r²SCAN's its γ was lower in 9 of 10 metals, typically by 15%, and so further below measurement in 8. On r²SCAN's bands over a third of the high-spin oxides of Mn, Fe and Co didn't settle, and so got no values. On PBEsol's, the fluoride MnF₂'s gap is 2 to 4 eV too narrow. Quantum ESPRESSO gives the bands and U. TRIQS gives the orbitals and lattice sums, and w2dynamics the Monte Carlo, which TRIQS repeats. Our own scripts run the loop, fit the self-energy, and derive gaps, masses and γ.", "caveats": ["A broad band may give none, though it holds many states. The gap is found from a self-energy that is continued from imaginary frequencies, so gaps that differ by under about 0.4 eV may differ only by noise.", "Hund's coupling, the double counting and the use of a U on anions were chosen here to suit measured gaps, masses and heat capacities, perhaps including this crystal's."]}, "values": {"paramagnet's_state_by_DMFT_(insulator_semimetal_bad_metal_damped_metal_or_Fermi_liquid)": "insulator", "paramagnet's_gap_by_DMFT_in_eV": 0.5, "magnetic_ions'_share_of_the_states_at_the_poorer_edge_of_the_gap_by_DMFT_taken_as_0_if_there_is_no_gap_or_a_wide_band_sets_it_in_%": 0, "mass_enhancement_by_DMFT": null, "electronic_heat_capacity_coefficient_γ_by_DMFT_per_formula_unit_in_mJ/(mol_K²)": null, "paramagnet's_largest_lasting_local_moment_along_one_axis_by_DMFT_in_μB": 0, "largest_instantaneous_local_moment_along_one_axis_by_DMFT_in_μB": 1.0}, "structure": {"cell": {"a": 6.114}, "sites": [["Zr", "4a", 0, 0, 0], ["Ni", "4c", 0.25, 0.25, 0.25], ["Sn", "4b", 0.5, 0.5, 0.5]], "relaxed_in": "r²SCAN", "starting_structure": "a calculated one from the Materials Project"}, "notes_on_the_results": {"notes": ["DFT+DMFT of the paramagnet at 600 K, by w2dynamics and TRIQS on Quantum ESPRESSO's PBEsol bands without spin. The d shells have U from linear response and J at 70% of the free atom's: 8.3 and 0.93 eV for Ni. The d shells of Zr get no U. The double counting is fixed at the bands' own d counts, which holds the shells near those, in place of the density's feedback.", "The paramagnet is an insulator, with a gap of 0.5 eV, where the bands have a gap of 0.5 eV. In their nearest 0.5 eV, the main bodies of states are 27% Ni d on the filled side and 28% Ni d on the empty one.", "Ni's d shell holds 8.98 electrons with its share of the bonds (8.89 in the bands), and that number fluctuates by ±0.67. Electrons in each orbital, lowest level first (x lies along a, and z at right angles to a and b): dxz, dyz and dxy 1.79 × 3; dz² and dx²−y² 1.81 × 2.", "Ni's moment is 1.00 μB at any instant, as a root mean square along one axis, and 0.00 μB of that lasts rather than being screened. Its d states peak at about −1.5 eV from the middle of the gap. Peaks that lie over 1 eV away are rough, and may merge. A broad band may give none, though it holds many states. The gap is found from a self-energy that is continued from imaginary frequencies, so gaps that differ by under about 0.4 eV may differ only by noise."]}, "run_times": {"this_calculation": ["Quantum ESPRESSO, DFPT@PBEsol linear-response Hubbard U with its ground state (3 atoms, 1 perturbed atom, coarse k- and q-meshes): 29 s on 16 vCPUs (AMD EPYC)."]}}